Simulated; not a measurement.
{"formula": "GaS", "space_group": "P6_3/mmc", "property": "point defect", "of": {"defect": "As on S's site"}, "method": {"name": "DD-RSH-CAM supercell at one k-point, with the atoms held where r²SCAN+rVV10 left them after a search in PBEsol, and corrected for its size", "program": "VASP 6.6.1, with our DFT code for the band gap and the permittivities, and pydefect 0.10.1 for the correction", "known_error": "Four deep acceptors' levels were 0.4 to 1.2 eV deeper than measured."}, "notes": ["Charges from +1 to −1 were calculated, in a supercell of 56 atoms whose images lie 9.5 Å apart. There, at one mean-value k-point, away from Γ, VASP relaxed eight defect structures with PBEsol, and then, with r²SCAN+rVV10, the best at each charge that the defect held. A relaxation stops, often at its first step in the second functional, once it is predicted to gain under 4 meV more in the first or 8 meV in the second, and that gain is counted. One that runs out of steps may have up to 50 meV left. The size correction (after Kumagai and Oba) uses a static permittivity of 5.3 to 9.4 by axis.", "Only the nearest neighbours are listed, so longer bonds may be left out.", "The remaining notes are on the crystal's structure and ground state.", "The gap in r²SCAN+rVV10 is typically 20 to 30% too narrow, by our tests."], "caution": "Some of these results are doubtful; see the notes after them.", "values": {"host_band_gap_eV": 2.69, "stable_charges": [0, -1], "further_charges_may_be_stable": true, "transition_levels": [{"charges": "0/-1", "above_valence_band_eV": 0.87, "below_conduction_band_eV": 1.82}]}, "structure": {"cell": {"a": 3.579, "c": 15.566}, "sites": [["Ga", "4f", "1/3", "2/3", 0.1717], ["S", "4f", "1/3", "2/3", 0.6029]], "relaxed_in": "r²SCAN+rVV10", "starting_structure": "a measured one from the Crystallography Open Database"}, "ground_state": {"method": "r²SCAN+rVV10", "program": "our DFT code", "energy_above_hull_meV_per_atom": 0, "magnetic_order": "none"}, "notes_on_the_results": {"notes": ["VASP then ran DD-RSH-CAM on three of the defect's structures and on the perfect cell, with the atoms held. Those are the states that were stable in r²SCAN or might become so, and the hybrid hasn't tested any other charge. The valence-band top is the perfect cell's highest level, moved by r²SCAN's step from its k-point to the true top, and the gap of 2.7 eV is DD-RSH-CAM's by our DFT code. DD-RSH-CAM's share of exact exchange falls from 100% at short range to 17% at long range, which is the inverse of the crystal's electronic permittivity, and is half way between at 0.4 Å.", "A charge of +1 isn't counted, since its last carriers may belong to the host, and stay near the defect only in so small a cell. But it may be a real state of the defect.", "As the Fermi level rises through the gap, the defect's charge seems to go from +1 to 0, then −1. (+1/0) isn't settled, and came out 0.07 eV above the valence-band top and 2.62 eV below the conduction-band bottom. (0/−1) lies 0.87 eV above the valence-band top and 1.82 eV below the conduction-band bottom.", "Counting from the valence-band top, the study from r²SCAN+rVV10's energies, in HSE06's gap of 2.3 eV, has (0/−1) at 0.55 eV. That puts (0/−1) 1.78 eV below HSE06's conduction-band bottom.", "At a charge of −1, it has 3 Ga at 2.39 Å, where S had 3 Ga at 2.33 Å, and lies 0.3 Å off the site. At a charge of 0, with one unpaired electron and 47% of the atoms' spin on one As, it has 3 Ga at 2.38 Å, where S had 3 Ga at 2.33 Å. At a charge of +1, it has 3 Ga at 2.38 Å, where S had 3 Ga at 2.33 Å."]}, "run_times": {"this_property": ["Our DFT code, r²SCAN DFPT permittivity and Born charges with their ground state (8 atoms, 128 k-points, further k-points of its own for the field's response): 23 s on 16 vCPUs (AMD EPYC).", "Our DFT code, RPA@r²SCAN dielectric matrix at one q-point with its ground state (8 atoms, 9 k-points, 721 empty bands, 150 eV screening cutoff): 17 s on 16 vCPUs (AMD EPYC).", "Our DFT code, DD-RSH-CAM single point (8 atoms, 98 k-points): 24 s on 16 vCPUs (AMD EPYC).", "Our DFT code, DD-RSH-CAM's screened stand-in single point with band energies (8 atoms, 98 k-points, bands at 2 k-points): 44 s on 16 vCPUs (AMD EPYC).", "Our DFT code, r²SCAN single point, 2 runs (8 atoms): 5 s (98 k-points) and 7 s (363 k-points) on 4 vCPUs (AMD EPYC).", "Our DFT code, r²SCAN single point with band energies, 3 runs (8 atoms): from 6 s (98 k-points, bands at 8 k-points) to 8 s (98 k-points, bands at 53 k-points) on 4 vCPUs (AMD EPYC), summing to 21 s.", "Our DFT code, HSE06 single point with band energies (8 atoms, 98 k-points, bands at 2 k-points): 27 s on 16 vCPUs (AMD EPYC).", "Our DFT code, r²SCAN DFPT Γ-point phonons, permittivity and Born charges with their ground state (8 atoms, 128 k-points, further k-points of its own for the field's response): 23 s on 16 vCPUs (AMD EPYC).", "pydefect, finite-size charge corrections, 9 runs: 2 s each on 4 vCPUs (AMD EPYC), summing to 18 s.", "Its runs, timed or not, include those on the perfect crystal, and the semilocal search for the defect's structures."]}}